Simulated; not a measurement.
{"formula": "RhSi", "space_group": "P2_1/c", "property": "relaxed structure and ground state", "method": {"name": "r²SCAN+D4", "program": "dft", "in_general": "The crystal is relaxed with density functional theory in a plane-wave PAW code, using r²SCAN+D4, with spin. That is r²SCAN, a meta-GGA functional, with the D4 correction for dispersion forces. DFT starts from a learned potential's guess (PET-MAD or PET-OMat) where that lies near the starting structure, and from the starting structure too where the guess goes far. A few collinear magnetic orders are tried wherever a moment survives, and the relaxation keeps the starting symmetry unless such an order lowers it. All this is at 0 K, for perfectly ordered crystals, without zero-point energy, spin–orbit coupling or a Hubbard U. D4 adds an attraction between pairs of atoms, whose strength goes by their elements, their numbers of neighbours and their estimated charges, and a term for triples. For many elements the pairs' strength can change abruptly with the number of neighbours, which put steps of up to 40 meV per atom in the energies of their measured crystals as we scaled the cells. Such steps turned up with Be, Na, Mg, K, Ca, Cr, Mn, Fe, Co, Ni, Rb, Sr, Tc, Ru, Pd, In, Sn, Cs, Ba, Eu, Re, Os, Tl and Pb, though seldom with some of them. Smaller ones, of up to about 7 meV per atom, also turned up with some of the other elements, most often Mo and W."}, "values": {"volume_Å3_per_atom": 13.01, "density_g_per_cm3": 8.36, "formation_energy_eV_per_atom": -0.852, "band_gap_eV": 0.0, "magnetic_order": "none"}, "structure": {"cell": {"a": 4.552, "b": 4.562, "c": 5.547, "beta": 115.35}, "sites": [["Rh", "4e", 0.1999, 0.1443, 0.3826], ["Si", "4e", 0.2874, 0.6463, 0.559]], "relaxed_in": "r²SCAN+D4", "starting_structure": "a measured one from the Crystallography Open Database", "before_relaxation": {"space_group": "P2_1/c", "cell": {"a": 4.588, "b": 4.568, "c": 5.535, "beta": 115.92}, "sites": [["Rh", "4e", 0.1994, 0.1499, 0.3994], ["Si", "4e", 0.303, 0.638, 0.606]]}}, "measured": ["Measured at an unlisted temperature: a = 4.588 Å, b = 4.568 Å, c = 5.535 Å and β = 115.92° (Schellenberg et al., Journal of the Less-Common Metals 109, 261, 1985; COD 1540903). The relaxed volume is 0.2% smaller. In the measured cell, the relaxed fractional coordinates put every atom within 0.25 Å of its measured place."], "notes_on_the_results": {"notes": ["Relaxed RhSi: space group P2_1/c, 8 atoms in the primitive cell, 13.01 Å³ per atom, 8.36 g/cm³", "Neighbours: Rh has 7 Si (6 at 2.40 to 2.56 and 1 at 2.97 Å) and 6 Rh at 2.80 to 2.96 Å. Si has 7 Rh (6 at 2.40 to 2.56 and 1 at 2.97 Å) and 4 Si (1 at 2.65, 1 at 2.76 and 2 at 2.93 Å).", "DFT ends in this structure both from the starting structure and from a learned potential's guess.", "Formation energy: −0.852 eV per atom, from fcc Rh (space group Fm-3m) and Si (space group Fd-3m).", "Magnetism: no moments. No lower state came from starting with parallel spins.", "Band gap (r²SCAN+D4): none, as the valence and conduction bands overlap, by at least 0.41 eV. The density of states at the Fermi level, averaged over about 0.1 eV, is 0.07 per eV per atom."]}, "run_times": {"this_calculation": ["r²SCAN+D4 single point, 5 runs (8 atoms): from 7 s (336 k-points, light settings) to 12 s (336 k-points, spin-polarised, light settings) on 4 vCPUs (AMD EPYC), summing to 48 s.", "r²SCAN+D4 single point (8 atoms, 864 k-points): 7 s on 16 vCPUs (AMD EPYC).", "r²SCAN+D4 relaxation (8 atoms, 350 k-points, 6 steps): 18 s on 16 vCPUs (Intel Xeon).", "r²SCAN+D4 relaxation (8 atoms, 150 k-points, 6 steps): 12 s on 4 vCPUs (AMD EPYC).", "r²SCAN+D4 single point with band energies, 2 runs (8 atoms, 420 k-points): 8 s (bands at 574 k-points) and 39 s (bands at 1,966 k-points) on 16 vCPUs (AMD EPYC).", "r²SCAN+D4 single point with band energies (8 atoms, 420 k-points, bands at 36 k-points): 10 s on 4 vCPUs (AMD EPYC).", "Together these used 24 vCPU-minutes."]}}